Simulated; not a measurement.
{"material": "amorphous Tm₂O₃ on 3C-SiC", "family": "amorphous insulators on silicon, germanium and other cubic channels", "design": {"channel": "3C-SiC", "host": "Tm", "guest": null, "share": 0.4, "nitrogen": 0}, "what": "one periodic stack of amorphous Tm₂O₃ and 3C-SiC(001), with two interfaces", "formula": "Tm32C60O68Si70", "method": "A stack is periodic, with two abrupt interfaces on 3C-SiC(001), and has no native oxide, interlayer, hydrogen or fixed charge. Both of the channel's faces end in Si. The insulator has just enough extra anions to take the electrons of the faces' cut bonds. The insulator was melted and quenched between the faces by the learned potential PET-MAD, with every mass set to 25 u, under restraints that keep the channel whole, its back bonds free of anions, the anions apart and the film unpolarised. Then r²SCAN relaxed it for up to about eight steps at one k-point, with the channel's inner planes held, and lined up the two sides by the potentials at their atoms. The insulator's edges are medians over 6 cells of the glass alone, which PET-MAD quenched and r²SCAN relaxed. They are from PBE0 with 1/ε∞ of exact exchange, in one snapshot of PET-MAD's zero-point and 300 K vibrations. The channel's edges are HSE06's at r²SCAN's lattice, with the valence edge raised as spin–orbit coupling raises r²SCAN's. The code is our DFT code, but for the channel's lattice and spin–orbit shift and the glass's ε∞, which are VASP's.", "check_against_measurements": {"summary": "This method failed its check, against internal photoemission from one group on 12 channels and photoemission from seven groups on silicon. Between channels, a change in the insulator's conduction edge over the channel's valence edge was 0.68 eV off (root mean square), where 0.5 was allowed and predicting no change gives 0.70. A change of insulator was 0.69 eV off for electrons, against 0.64, and 0.87 for holes, against 0.92. Without silica, both were about twice as far off as predicting no change. Against internal photoemission, the conduction edges of insulators other than silica lay 0.5 eV too low on silicon, on average, and 0.5 eV too high on germanium. Barriers for holes were 0.7 eV too high on average, and Al₂O₃'s and HfO₂'s on silicon 0.9 to 2.3 eV too high. Nine of the alloy channels weren't compared, SiGe among them. The channel's gap, which the barrier for electrons subtracts, is unchecked, as are the density, the permittivity and the bonds.", "properties": {}}, "known_limit": "Where our DFT code holds a lanthanide's 4f shell in the core, it uses pslibrary's PAW files with an added f projector. That projector was set by agreement with VASP, so a repeat in VASP isn't wholly independent.", "caveats": ["The potential feels no long-range field, and it sets where the ions near the interface end up, and so the interface's dipole. Melting eight pairs again in r²SCAN moved their mean barriers by up to 0.7 eV, and the standard errors leave that out.", "A stack has a gap if r²SCAN gives it over 0.3 eV at its one k-point. The others are averaged in, and the mean is unsound if they are the majority.", "The learned potential treated Tm as Lu. DFT has Tm with its 4f shell in the core, so the edges leave out any 4f levels.", "By our own rule, a cell is partly crystallised if its cations' strongest Bragg peak is over half a perfect crystal's. Glassy ones have 0.15 to 0.4 of it, and some lie between.", "The hybrid's gaps of these glasses can miss those of real films by about 2 eV either way. Silica's is 9.9 eV against a measured 8.9 (Afanas'ev and Stesmans, 2000)."], "this_stack": {"electron_barrier_ev": 2.928, "hole_barrier_ev": 0.509, "r2scan_gap_at_one_k_point_ev": 2.19}, "mean_of_all_stacks": {"electron_barrier_ev": 2.853, "hole_barrier_ev": 0.583, "percent_with_a_gap": 100.0}, "partly_crystallised": false, "strongest_bragg_peak_of_the_cations": 0.425, "mean_atom_of_the_channel_faces": {"bonds_to_insulator_anions": 2.05, "bonds_to_insulator_cations": 0.0, "bonds_along_the_face": 0.0, "share_with_under_four_bonds": 0.0}, "largest_force_left_ev_angstrom": 0.111, "quench_ps": 14.7, "structure_from_learned_potential": {"lattice_angstrom": [[8.708, 4.354, 0.0], [-4.354, 8.708, 0.0], [0.0, 0.0, 29.248]], "sites_fractional": [["Si", 0.0036, 0.0021, 0.4421], ["Si", 0.2862, 0.0952, 0.4418], ["Si", 0.2162, 0.4056, 0.4423], ["Si", 0.5035, 0.4981, 0.445], ["Si", 0.3862, 0.7987, 0.4444], ["Si", 0.7, 0.8871, 0.4605], ["Si", 0.5651, 0.1996, 0.4498], ["Si", 0.9272, 0.2971, 0.4508], ["Si", 0.7943, 0.5964, 0.4435], ["Si", 0.0919, 0.6976, 0.444], ["C", 0.2493, 0.2507, 0.4071], ["C", 0.342, 0.9466, 0.4074], ["C", 0.4469, 0.65, 0.4098], ["C", 0.5446, 0.3481, 0.4081], ["C", 0.6459, 0.048, 0.4172], ["C", 0.7458, 0.7525, 0.4122], ["C", 0.8521, 0.442, 0.4123], ["C", 0.9537, 0.1539, 0.4089], ["C", 0.0471, 0.8479, 0.4081], ["C", 0.1504, 0.552, 0.4083], ["Si", 0.0995, 0.2015, 0.3704], ["Si", 0.1965, 0.8979, 0.3702], ["Si", 0.3005, 0.6009, 0.3709], ["Si", 0.3999, 0.2997, 0.3703], ["Si", 0.5011, 0.9985, 0.3738], ["Si", 0.5984, 0.7021, 0.3727], ["Si", 0.6992, 0.3953, 0.3728], ["Si", 0.7953, 0.1007, 0.375], ["Si", 0.8944, 0.8004, 0.3722], ["Si", 0.9987, 0.498, 0.3719], ["C", 0.15, 0.05, 0.335], ["C", 0.45, 0.15, 0.335], ["C", 0.35, 0.45, 0.335], ["C", 0.65, 0.55, 0.335], ["C", 0.55, 0.85, 0.335], ["C", 0.85, 0.95, 0.335], ["C", 0.75, 0.25, 0.335], ["C", 0.05, 0.35, 0.335], ["C", 0.95, 0.65, 0.335], ["C", 0.25, 0.75, 0.335], ["Si", 0.0, 0.0, 0.2977], ["Si", 0.3, 0.1, 0.2977], ["Si", 0.2, 0.4, 0.2977], ["Si", 0.5, 0.5, 0.2977], ["Si", 0.4, 0.8, 0.2977], ["Si", 0.7, 0.9, 0.2977], ["Si", 0.6, 0.2, 0.2977], ["Si", 0.9, 0.3, 0.2977], ["Si", 0.8, 0.6, 0.2977], ["Si", 0.1, 0.7, 0.2977], ["C", 0.25, 0.25, 0.2605], ["C", 0.35, 0.95, 0.2605], ["C", 0.45, 0.65, 0.2605], ["C", 0.55, 0.35, 0.2605], ["C", 0.65, 0.05, 0.2605], ["C", 0.75, 0.75, 0.2605], ["C", 0.85, 0.45, 0.2605], ["C", 0.95, 0.15, 0.2605], ["C", 0.05, 0.85, 0.2605], ["C", 0.15, 0.55, 0.2605], ["Si", 0.1, 0.2, 0.2233], ["Si", 0.2, 0.9, 0.2233], ["Si", 0.3, 0.6, 0.2233], ["Si", 0.4, 0.3, 0.2233], ["Si", 0.5, 1.0, 0.2233], ["Si", 0.6, 0.7, 0.2233], ["Si", 0.7, 0.4, 0.2233], ["Si", 0.8, 0.1, 0.2233], ["Si", 0.9, 0.8, 0.2233], ["Si", 1.0, 0.5, 0.2233], ["C", 0.15, 0.05, 0.1861], ["C", 0.45, 0.15, 0.1861], ["C", 0.35, 0.45, 0.1861], ["C", 0.65, 0.55, 0.1861], ["C", 0.55, 0.85, 0.1861], ["C", 0.85, 0.95, 0.1861], ["C", 0.75, 0.25, 0.1861], ["C", 0.05, 0.35, 0.1861], ["C", 0.95, 0.65, 0.1861], ["C", 0.25, 0.75, 0.1861], ["Si", 0.0, 0.0, 0.1489], ["Si", 0.3, 0.1, 0.1489], ["Si", 0.2, 0.4, 0.1489], ["Si", 0.5, 0.5, 0.1489], ["Si", 0.4, 0.8, 0.1489], ["Si", 0.7, 0.9, 0.1489], ["Si", 0.6, 0.2, 0.1489], ["Si", 0.9, 0.3, 0.1489], ["Si", 0.8, 0.6, 0.1489], ["Si", 0.1, 0.7, 0.1489], ["C", 0.25, 0.25, 0.1117], ["C", 0.35, 0.95, 0.1117], ["C", 0.45, 0.65, 0.1117], ["C", 0.55, 0.35, 0.1117], ["C", 0.65, 0.05, 0.1117], ["C", 0.75, 0.75, 0.1117], ["C", 0.85, 0.45, 0.1117], ["C", 0.95, 0.15, 0.1117], ["C", 0.05, 0.85, 0.1117], ["C", 0.15, 0.55, 0.1117], ["Si", 0.0988, 0.2026, 0.076], ["Si", 0.1971, 0.9029, 0.0757], ["Si", 0.2943, 0.601, 0.0727], ["Si", 0.4018, 0.3027, 0.0724], ["Si", 0.5026, 0.0012, 0.0753], ["Si", 0.5976, 0.6975, 0.0741], ["Si", 0.6943, 0.3995, 0.0722], ["Si", 0.7973, 0.1026, 0.075], ["Si", 0.9006, 0.8009, 0.075], ["Si", 0.0024, 0.5023, 0.0734], ["C", 0.1479, 0.0537, 0.0392], ["C", 0.458, 0.1484, 0.0357], ["C", 0.3404, 0.4519, 0.0324], ["C", 0.6391, 0.5487, 0.0323], ["C", 0.5505, 0.8504, 0.0385], ["C", 0.8482, 0.9524, 0.0389], ["C", 0.7462, 0.2487, 0.0346], ["C", 0.0482, 0.3482, 0.0377], ["C", 0.9515, 0.6547, 0.0344], ["C", 0.2423, 0.7583, 0.0362], ["Si", 0.9914, 0.0234, 0.0036], ["Si", 0.3033, 0.0917, 0.0041], ["Si", 0.1951, 0.3666, 0.9963], ["Si", 0.4714, 0.5269, 0.9915], ["Si", 0.3952, 0.8159, 0.0031], ["Si", 0.7049, 0.8856, 0.0029], ["Si", 0.6101, 0.176, 0.9941], ["Si", 0.8979, 0.3081, 0.0006], ["Si", 0.798, 0.5978, 0.0004], ["Si", 0.0895, 0.7392, 0.996], ["O", 0.8937, 0.0498, 0.6247], ["O", 0.9786, 0.851, 0.5662], ["Tm", 0.828, 0.8704, 0.77], ["Tm", 0.8584, 0.6766, 0.5531], ["O", 0.7509, 0.2794, 0.8533], ["Tm", 0.1762, 0.7084, 0.8065], ["O", 0.8449, 0.4526, 0.9732], ["O", 0.6412, 0.9807, 0.8023], ["O", 0.1139, 0.9881, 0.6795], ["O", 0.5971, 0.243, 0.944], ["O", 0.8141, 0.4485, 0.5734], ["O", 0.1753, 0.7598, 0.6291], ["O", 0.235, 0.7519, 0.4731], ["O", 0.9426, 0.6479, 0.4721], ["Tm", 0.214, 0.5366, 0.9037], ["O", 0.3301, 0.451, 0.8499], ["O", 0.8702, 0.9632, 0.4727], ["O", 0.6183, 0.534, 0.6885], ["O", 0.5701, 0.1143, 0.7162], ["O", 0.7552, 0.7459, 0.9725], ["Tm", 0.7943, 0.4704, 0.6501], ["Tm", 0.479, 0.9219, 0.7511], ["O", 0.3228, 0.0487, 0.7731], ["Tm", 0.9816, 0.406, 0.7372], ["Tm", 0.3299, 0.0039, 0.847], ["O", 0.9458, 0.1627, 0.9741], ["O", 0.8214, 0.742, 0.8349], ["O", 0.631, 0.7468, 0.7554], ["Tm", 0.9553, 0.1662, 0.8433], ["O", 0.9081, 0.078, 0.7793], ["Tm", 0.5227, 0.3812, 0.8796], ["O", 0.5133, 0.917, 0.8864], ["O", 0.6496, 0.5523, 0.4716], ["O", 0.0499, 0.6074, 0.86], ["O", 0.384, 0.7943, 0.6996], ["Tm", 0.5293, 0.8828, 0.5586], ["Tm", 0.5848, 0.5324, 0.7612], ["O", 0.4396, 0.686, 0.9726], ["O", 0.4904, 0.1875, 0.8463], ["O", 0.5136, 0.853, 0.4756], ["Tm", 0.2818, 0.1878, 0.5724], ["O", 0.8894, 0.2943, 0.6791], ["Tm", 0.1159, 0.0388, 0.7519], ["Tm", 0.1976, 0.6383, 0.6952], ["O", 0.3165, 0.1592, 0.6433], ["O", 0.1705, 0.1585, 0.835], ["Tm", 0.2495, 0.3299, 0.7946], ["O", 0.0811, 0.3623, 0.4729], ["Tm", 0.9568, 0.8478, 0.6473], ["O", 0.3985, 0.7025, 0.5657], ["O", 0.4179, 0.3571, 0.5669], ["O", 0.0653, 0.157, 0.5619], ["Tm", 0.8803, 0.0446, 0.5494], ["Tm", 0.8448, 0.4975, 0.8358], ["Tm", 0.6227, 0.7499, 0.6748], ["O", 0.1378, 0.2505, 0.7257], ["Tm", 0.6933, 0.0849, 0.6525], ["O", 0.029, 0.8904, 0.9725], ["Tm", 0.0649, 0.1931, 0.6521], ["O", 0.3471, 0.9541, 0.9745], ["O", 0.6615, 0.0199, 0.9723], ["O", 0.0082, 0.3668, 0.811], ["O", 0.7206, 0.8259, 0.516], ["O", 0.9796, 0.5732, 0.6851], ["O", 0.6256, 0.2797, 0.4915], ["O", 0.0552, 0.8156, 0.7572], ["O", 0.8777, 0.2462, 0.5002], ["O", 0.4636, 0.3479, 0.758], ["Tm", 0.1921, 0.7896, 0.555], ["O", 0.8603, 0.0033, 0.885], ["O", 0.1453, 0.8779, 0.8554], ["O", 0.7722, 0.4336, 0.7682], ["O", 0.2603, 0.223, 0.9742], ["O", 0.0919, 0.5859, 0.551], ["O", 0.1461, 0.0472, 0.4706], ["O", 0.1203, 0.6869, 0.9456], ["O", 0.7851, 0.8918, 0.6946], ["O", 0.4383, 0.4608, 0.9418], ["O", 0.7799, 0.7007, 0.6204], ["Tm", 0.4474, 0.3106, 0.6823], ["Tm", 0.6545, 0.0787, 0.8919], ["O", 0.5451, 0.9151, 0.632], ["O", 0.3236, 0.9708, 0.5684], ["O", 0.1214, 0.4181, 0.951], ["Tm", 0.5921, 0.7741, 0.8397], ["Tm", 0.6302, 0.2003, 0.7851], ["Tm", 0.2982, 0.5193, 0.5938], ["O", 0.3302, 0.4944, 0.6643], ["O", 0.3871, 0.795, 0.8083], ["O", 0.1821, 0.5319, 0.7595], ["O", 0.6255, 0.2946, 0.6374], ["Tm", 0.0099, 0.3751, 0.5489], ["O", 0.6651, 0.0874, 0.5681], ["O", 0.1461, 0.3576, 0.6047], ["O", 0.3555, 0.4531, 0.471], ["Tm", 0.6295, 0.3064, 0.5622], ["Tm", 0.3164, 0.9336, 0.6469], ["Tm", 0.9758, 0.812, 0.8905], ["O", 0.6134, 0.5464, 0.8402], ["O", 0.4156, 0.1403, 0.4736]]}, "structure_after_r2scan": {"lattice_angstrom": [[8.708, 4.354, 0.0], [-4.354, 8.708, 0.0], [0.0, 0.0, 29.248]], "sites_fractional": [["Si", 0.0056, 0.0017, 0.4413], ["Si", 0.2897, 0.0967, 0.4422], ["Si", 0.2222, 0.4068, 0.4409], ["Si", 0.5076, 0.498, 0.4452], ["Si", 0.3978, 0.8018, 0.4445], ["Si", 0.7118, 0.8812, 0.4603], ["Si", 0.572, 0.1939, 0.4498], ["Si", 0.9318, 0.2989, 0.4535], ["Si", 0.7997, 0.5967, 0.445], ["Si", 0.1012, 0.6987, 0.4445], ["C", 0.2523, 0.2505, 0.4066], ["C", 0.3468, 0.9481, 0.4076], ["C", 0.4521, 0.6505, 0.4098], ["C", 0.5478, 0.3462, 0.409], ["C", 0.6493, 0.0451, 0.416], ["C", 0.7519, 0.7501, 0.4119], ["C", 0.8561, 0.4417, 0.4134], ["C", 0.9543, 0.1559, 0.4098], ["C", 0.0506, 0.847, 0.4081], ["C", 0.1557, 0.5537, 0.4079], ["Si", 0.1001, 0.2023, 0.371], ["Si", 0.1998, 0.8986, 0.3708], ["Si", 0.3041, 0.6024, 0.3711], ["Si", 0.4028, 0.2997, 0.3707], ["Si", 0.5038, 0.999, 0.3739], ["Si", 0.6024, 0.7021, 0.373], ["Si", 0.7018, 0.3952, 0.3738], ["Si", 0.7964, 0.1012, 0.3754], ["Si", 0.8976, 0.7998, 0.3724], ["Si", 0.0011, 0.4984, 0.3727], ["C", 0.15, 0.05, 0.335], ["C", 0.45, 0.15, 0.335], ["C", 0.35, 0.45, 0.335], ["C", 0.65, 0.55, 0.335], ["C", 0.55, 0.85, 0.335], ["C", 0.85, 0.95, 0.335], ["C", 0.75, 0.25, 0.335], ["C", 0.05, 0.35, 0.335], ["C", 0.95, 0.65, 0.335], ["C", 0.25, 0.75, 0.335], ["Si", 0.0, 0.0, 0.2977], ["Si", 0.3, 0.1, 0.2977], ["Si", 0.2, 0.4, 0.2977], ["Si", 0.5, 0.5, 0.2977], ["Si", 0.4, 0.8, 0.2977], ["Si", 0.7, 0.9, 0.2977], ["Si", 0.6, 0.2, 0.2977], ["Si", 0.9, 0.3, 0.2977], ["Si", 0.8, 0.6, 0.2977], ["Si", 0.1, 0.7, 0.2977], ["C", 0.25, 0.25, 0.2605], ["C", 0.35, 0.95, 0.2605], ["C", 0.45, 0.65, 0.2605], ["C", 0.55, 0.35, 0.2605], ["C", 0.65, 0.05, 0.2605], ["C", 0.75, 0.75, 0.2605], ["C", 0.85, 0.45, 0.2605], ["C", 0.95, 0.15, 0.2605], ["C", 0.05, 0.85, 0.2605], ["C", 0.15, 0.55, 0.2605], ["Si", 0.1, 0.2, 0.2233], ["Si", 0.2, 0.9, 0.2233], ["Si", 0.3, 0.6, 0.2233], ["Si", 0.4, 0.3, 0.2233], ["Si", 0.5, 1.0, 0.2233], ["Si", 0.6, 0.7, 0.2233], ["Si", 0.7, 0.4, 0.2233], ["Si", 0.8, 0.1, 0.2233], ["Si", 0.9, 0.8, 0.2233], ["Si", 1.0, 0.5, 0.2233], ["C", 0.15, 0.05, 0.1861], ["C", 0.45, 0.15, 0.1861], ["C", 0.35, 0.45, 0.1861], ["C", 0.65, 0.55, 0.1861], ["C", 0.55, 0.85, 0.1861], ["C", 0.85, 0.95, 0.1861], ["C", 0.75, 0.25, 0.1861], ["C", 0.05, 0.35, 0.1861], ["C", 0.95, 0.65, 0.1861], ["C", 0.25, 0.75, 0.1861], ["Si", 0.0, 0.0, 0.1489], ["Si", 0.3, 0.1, 0.1489], ["Si", 0.2, 0.4, 0.1489], ["Si", 0.5, 0.5, 0.1489], ["Si", 0.4, 0.8, 0.1489], ["Si", 0.7, 0.9, 0.1489], ["Si", 0.6, 0.2, 0.1489], ["Si", 0.9, 0.3, 0.1489], ["Si", 0.8, 0.6, 0.1489], ["Si", 0.1, 0.7, 0.1489], ["C", 0.25, 0.25, 0.1117], ["C", 0.35, 0.95, 0.1117], ["C", 0.45, 0.65, 0.1117], ["C", 0.55, 0.35, 0.1117], ["C", 0.65, 0.05, 0.1117], ["C", 0.75, 0.75, 0.1117], ["C", 0.85, 0.45, 0.1117], ["C", 0.95, 0.15, 0.1117], ["C", 0.05, 0.85, 0.1117], ["C", 0.15, 0.55, 0.1117], ["Si", 0.0997, 0.2017, 0.0756], ["Si", 0.1977, 0.9023, 0.0758], ["Si", 0.2958, 0.6002, 0.0729], ["Si", 0.4025, 0.3015, 0.0721], ["Si", 0.5034, 0.0009, 0.0747], ["Si", 0.5983, 0.6974, 0.0745], ["Si", 0.6962, 0.3987, 0.073], ["Si", 0.7985, 0.1011, 0.0752], ["Si", 0.9023, 0.7999, 0.0748], ["Si", 0.0035, 0.5013, 0.0733], ["C", 0.1493, 0.0521, 0.0394], ["C", 0.4605, 0.1485, 0.035], ["C", 0.3432, 0.4511, 0.0332], ["C", 0.6428, 0.5485, 0.0343], ["C", 0.5509, 0.8487, 0.0386], ["C", 0.8498, 0.9505, 0.0396], ["C", 0.7488, 0.2485, 0.0364], ["C", 0.0501, 0.348, 0.0375], ["C", 0.9552, 0.6533, 0.0348], ["C", 0.2452, 0.7573, 0.0378], ["Si", 0.993, 0.0185, 0.0039], ["Si", 0.3049, 0.0904, 0.0041], ["Si", 0.1968, 0.3675, 0.9964], ["Si", 0.4821, 0.5233, 0.995], ["Si", 0.3958, 0.8123, 0.0036], ["Si", 0.7061, 0.8844, 0.0036], ["Si", 0.6189, 0.177, 0.9945], ["Si", 0.8982, 0.3063, 0.0015], ["Si", 0.8009, 0.5976, 0.0016], ["Si", 0.0971, 0.7353, 0.9969], ["O", 0.9691, 0.0605, 0.6245], ["O", 0.0323, 0.854, 0.5655], ["Tm", 0.908, 0.8706, 0.7716], ["Tm", 0.912, 0.6757, 0.5537], ["O", 0.8395, 0.2824, 0.8614], ["Tm", 0.2651, 0.6993, 0.8106], ["O", 0.8479, 0.4526, 0.975], ["O", 0.7252, 0.9884, 0.8039], ["O", 0.1843, 0.9891, 0.6796], ["O", 0.6347, 0.249, 0.9453], ["O", 0.8748, 0.4536, 0.575], ["O", 0.239, 0.7595, 0.6299], ["O", 0.2469, 0.7546, 0.4726], ["O", 0.9531, 0.6462, 0.4722], ["Tm", 0.2688, 0.5372, 0.9096], ["O", 0.3967, 0.476, 0.8523], ["O", 0.875, 0.967, 0.4736], ["O", 0.6931, 0.5347, 0.6928], ["O", 0.6435, 0.1203, 0.7178], ["O", 0.7542, 0.7432, 0.9745], ["Tm", 0.8647, 0.4703, 0.6525], ["Tm", 0.5535, 0.9319, 0.7549], ["O", 0.397, 0.0627, 0.7805], ["Tm", 0.0576, 0.4018, 0.7409], ["Tm", 0.4031, 0.0106, 0.8529], ["O", 0.9448, 0.1596, 0.9755], ["O", 0.8983, 0.7465, 0.8353], ["O", 0.707, 0.753, 0.7572], ["Tm", 0.0433, 0.1639, 0.8494], ["O", 0.0078, 0.0655, 0.7853], ["Tm", 0.5828, 0.3943, 0.8833], ["O", 0.5897, 0.9295, 0.8886], ["O", 0.654, 0.5464, 0.4714], ["O", 0.1224, 0.6089, 0.8609], ["O", 0.4506, 0.807, 0.704], ["Tm", 0.585, 0.8789, 0.5611], ["Tm", 0.6602, 0.5366, 0.7658], ["O", 0.4368, 0.6784, 0.9736], ["O", 0.5721, 0.2041, 0.8477], ["O", 0.5273, 0.8542, 0.4755], ["Tm", 0.3502, 0.1918, 0.571], ["O", 0.9626, 0.2955, 0.6826], ["Tm", 0.1992, 0.0274, 0.7517], ["Tm", 0.2607, 0.6471, 0.7007], ["O", 0.3866, 0.1632, 0.6436], ["O", 0.2613, 0.1797, 0.853], ["Tm", 0.328, 0.3268, 0.7998], ["O", 0.0885, 0.3658, 0.4714], ["Tm", 0.0254, 0.8529, 0.6462], ["O", 0.452, 0.7019, 0.5657], ["O", 0.4886, 0.3625, 0.5693], ["O", 0.1353, 0.1647, 0.5552], ["Tm", 0.9482, 0.0529, 0.5505], ["Tm", 0.9226, 0.487, 0.8405], ["Tm", 0.6971, 0.7526, 0.6786], ["O", 0.2136, 0.2459, 0.7283], ["Tm", 0.7643, 0.0877, 0.6527], ["O", 0.0328, 0.8833, 0.974], ["Tm", 0.142, 0.1999, 0.6562], ["O", 0.3489, 0.9511, 0.975], ["O", 0.6679, 0.0211, 0.9743], ["O", 0.0876, 0.3597, 0.8139], ["O", 0.7433, 0.8022, 0.5126], ["O", 0.0496, 0.5713, 0.6896], ["O", 0.6479, 0.253, 0.4921], ["O", 0.1482, 0.8041, 0.7573], ["O", 0.8995, 0.2566, 0.5062], ["O", 0.5389, 0.3528, 0.7608], ["Tm", 0.2473, 0.7882, 0.5554], ["O", 0.9308, 0.0055, 0.8885], ["O", 0.2193, 0.8819, 0.8561], ["O", 0.8406, 0.4187, 0.7738], ["O", 0.2594, 0.2222, 0.9751], ["O", 0.1314, 0.5932, 0.5489], ["O", 0.1483, 0.0455, 0.4692], ["O", 0.1492, 0.6884, 0.9477], ["O", 0.8618, 0.8972, 0.6958], ["O", 0.4705, 0.4516, 0.9458], ["O", 0.8496, 0.7013, 0.6237], ["Tm", 0.5221, 0.3164, 0.6845], ["Tm", 0.7308, 0.0948, 0.8948], ["O", 0.613, 0.9105, 0.6338], ["O", 0.3832, 0.9705, 0.5701], ["O", 0.1361, 0.426, 0.9501], ["Tm", 0.6726, 0.7844, 0.8432], ["Tm", 0.7078, 0.2114, 0.7866], ["Tm", 0.3659, 0.5198, 0.5987], ["O", 0.401, 0.4997, 0.6682], ["O", 0.4695, 0.8006, 0.8119], ["O", 0.2592, 0.5261, 0.7621], ["O", 0.6987, 0.2979, 0.6377], ["Tm", 0.0684, 0.3798, 0.549], ["O", 0.732, 0.0836, 0.5719], ["O", 0.2115, 0.3607, 0.6041], ["O", 0.3597, 0.4521, 0.4711], ["Tm", 0.6999, 0.303, 0.5608], ["Tm", 0.3849, 0.9353, 0.6479], ["Tm", 0.0439, 0.8149, 0.8893], ["O", 0.692, 0.5513, 0.8452], ["O", 0.4187, 0.1435, 0.4741]]}, "definitions": "The barrier for holes is the channel's valence edge less the insulator's, and that for electrons is the insulator's conduction edge less the channel's. By our own rule, the glass's valence edge passes over one filled level for every 20 anions, which in oxides usually puts it 0.2 to 0.7 eV under the highest, and with nitrogen can put it further. Its conduction edge passes over up to as many empty levels that are spread over fewer than ten atoms.", "run_times": ["r²SCAN and HSE06 on the channel's crystal in our DFT code (8 atoms): 9 s on 16 vCPUs (AMD EPYC).", "melt, quench and vibrations of the glass with PET-MAD, 6 runs (100 atoms): 1,040 to 2,305 s each on 4 vCPUs (AMD EPYC, Intel Xeon).", "r²SCAN relaxation of the glass in our DFT code, 6 runs (100 atoms): 101 to 878 s each on 16 vCPUs (AMD EPYC, Intel Xeon).", "levels of the glass in our DFT code, once with HSE06 and twice with dielectric-dependent PBE0, 6 runs (100 atoms): 205 to 472 s each on 16 vCPUs (AMD EPYC, Intel Xeon).", "melt and quench of the insulator on the channel with PET-MAD, 10 runs (230 atoms): 576 to 1,562 s each on 16 vCPUs (AMD EPYC, Intel Xeon).", "r²SCAN relaxation of the stack in our DFT code, 10 runs (230 atoms): 141 to 214 s each on 16 vCPUs (AMD EPYC, Intel Xeon)."]}